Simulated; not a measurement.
{"formula": "Ba2CoRuO6", "space_group": "Cm", "property": "magnetic ground state among collinear orders", "method": {"name": "r²SCAN+U (U = 2.3 eV on Co)", "program": "dft", "known_error": "On oxides and halides with a U in our tests, it told rightly whether a magnet has a net moment or is an antiferromagnet in 158 of 184, missed measured ordered moments by 0.3 μB on average, and gave an order to 10 of 11 that really have none. Its competing phases and elements may have used any of our builds. Put on one zero, their energies agreed within 0.13 meV per atom in nine of ten, but about one magnetic run in fifty ended in another state."}, "notes": ["The moments are spins alone, and a site's is that within a sphere whose radius is about 0.4 of its atom's shortest bond. That holds only a third to three quarters of a 4d or 5d ion's spin.", "A label such as Co1 counts that element's sites, in the structure's order.", "With a U, an order of the d orbitals can distort a crystal far more than it really does."], "caution": "Some of these results are doubtful; see the notes after them.", "structure": {"cell": {"a": 9.871, "b": 5.76, "c": 14.073, "beta": 90.68}, "sites": [["Ba", "2a", 0, 0, 0], ["Ba", "2a", 0.0018, 0, 0.6691], ["Ba", "2a", 0.3253, 0, 0.1779], ["Ba", "2a", 0.3289, 0, 0.4924], ["Ba", "2a", 0.6585, 0, 0.3303], ["Ba", "2a", 0.6706, 0, 0.8342], ["Co", "2a", 0.6616, 0, 0.0933], ["Co", "2a", 0.6656, 0, 0.5806], ["Co", "2a", 0.9942, 0, 0.2367], ["Ru", "2a", 0.3366, 0, 0.7379], ["Ru", "2a", 0.3368, 0, 0.932], ["Ru", "2a", 0.995, 0, 0.423], ["O", "2a", 0.1425, 0, 0.3277], ["O", "2a", 0.1868, 0, 0.8346], ["O", "2a", 0.4989, 0, 0.6666], ["O", "2a", 0.5068, 0, 0.0023], ["O", "2a", 0.8193, 0, 0.1618], ["O", "2a", 0.8326, 0, 0.4956], ["O", "4b", 0.0687, 0.2398, 0.1652], ["O", "4b", 0.0773, 0.2416, 0.4972], ["O", "4b", 0.2529, 0.2432, 0], ["O", "4b", 0.254, 0.2412, 0.665], ["O", "4b", 0.4126, 0.2246, 0.8352], ["O", "4b", 0.4187, 0.2807, 0.3264]], "relaxed_in": "r²SCAN+U (U = 2.3 eV on Co)", "starting_structure": "a calculated one from the Materials Project"}, "values": {"magnetic_order": "ferrimagnetic", "kind_of_order_is_decided_in_this_method": false, "net_moment_μB_per_formula_unit": 3.67, "magnetisation_T": 0.32, "site_moments_μB": {"Co1": 2.79, "Co2": 2.66, "Co3": 1.28, "Ru3": 1.45, "Ru2": -1.34, "Ru1": 1.43, "O5": 0.22, "O7": 0.08, "O6": 0.24, "O8": 0.23, "O12": 0.07, "O3": 0.24, "O10": 0.24, "O4": -0.07, "O9": -0.21}, "list_of_orders": [{"order": "the ground state's order (spins opposed in none of the Co3–Ru3 pairs at 2.62 Å, all of the Ru1–Ru2 pairs at 2.73 Å, none of the Co1–Co3 pairs at 3.83 Å, none at 3.90 Å, all of the Co1–Ru2 pairs at 3.91 Å, none of the Co2–Ru3 pairs at 3.96 Å and all of the Co1–Ru2 pairs at 4.07 Å)", "energy_meV_per_magnetic_atom": -89}, {"order": "spins opposed in none of the Co3–Ru3 pairs at 2.62 Å, all of the Ru1–Ru2 pairs at 2.73 Å, none of the Co1–Co3 pairs at 3.83 Å, none at 3.90 Å, all of the Co1–Ru2 pairs at 3.91 Å, all of the Co2–Ru3 pairs at 3.96 Å and all of the Co1–Ru2 pairs at 4.07 Å", "energy_meV_per_magnetic_atom": -86}, {"order": "spins opposed in all of the Co3–Ru3 pairs at 2.62 Å, all of the Ru1–Ru2 pairs at 2.73 Å, all of the Co1–Co3 pairs at 3.83 Å, none at 3.90 Å, all of the Co1–Ru2 pairs at 3.91 Å, all of the Co2–Ru3 pairs at 3.96 Å and none of the Co1–Ru2 pairs at 4.07 Å", "energy_meV_per_magnetic_atom": -84}, {"order": "Co opposed to Ru (spins opposed in all of the Co3–Ru3 pairs at 2.62 Å, none of the Ru1–Ru2 pairs at 2.73 Å, none of the Co1–Co3 pairs at 3.83 Å, none at 3.90 Å, all of the Co1–Ru2 pairs at 3.91 Å, all of the Co2–Ru3 pairs at 3.96 Å and all of the Co1–Ru2 pairs at 4.07 Å)", "energy_meV_per_magnetic_atom": -48}, {"order": "spins opposed in all of the Co3–Ru3 pairs at 2.62 Å, all of the Ru1–Ru2 pairs at 2.73 Å, all of the Co1–Co3 pairs at 3.83 Å, all at 3.90 Å, all of the Co1–Ru2 pairs at 3.91 Å, all of the Co2–Ru3 pairs at 3.96 Å and all of the Co1–Ru2 pairs at 4.07 Å", "energy_meV_per_magnetic_atom": -43}, {"order": "parallel spins", "energy_meV_per_magnetic_atom": 0}]}, "ground_state": {"method": "r²SCAN+U", "program": "dft", "energy_above_hull_meV_per_atom": 26}, "notes_on_the_results": {"notes": ["By their coarse meshes of k-points, the list's energies can be several meV off.", "The crystal's relaxation began in space group P3m1 with 30 atoms in the primitive cell, and didn't keep that symmetry.", "The crystal lies 26 meV per atom above another structure of this formula, one from our own calculations in space group C2/m.", "The magnetic order is undecided, since the lowest states are too close to rank with confidence. One of them has opposed spins and no net moment, and the values are for another. Spins are parallel out to 2.62 Å, and opposed in all of the Ru1–Ru2 pairs at 2.73 Å and in none of the Co1–Co3 pairs at 3.83 Å. The pairs that O bridges at over 140° are Co–O–Co at 3.83 Å (180°) and 3.90 Å (176°), all parallel; Co–O–Ru at 3.91 Å (170°) and 4.07 Å (173°), all opposed; and Co–O–Ru at 3.96 Å (176 to 177°) and 3.99 Å (178 to 179°), all parallel.", "No state is clearly lower than this one, of those found from 72 collinear starts. The list's distances and energies, per Co or Ru atom, are from rougher runs with fewer k-points, on one structure close to the final one. With the two compared states relaxed and with the full k-points, this state lies 18.8 meV per Co or Ru atom below parallel spins. The list leaves out further states, from −80 up. In the list, the state at 0 is a metal.", "Parallel spins gain 11.7 meV per Co or Ru atom when they are relaxed from the opposed order's symmetrised structure, with the net moment held at 17 μB in the primitive cell, instead of the 15.0 that they had reached freely. That shifts atoms by up to 0.17 Å, and the gain includes any tilts or other moves that come with it. The comparison of the orders is with that state.", "The electrons with a U may settle in several states, and this is the lowest that a search found in this cell. The orbitals with a U have less symmetry than the starting structure, and the atoms were free to follow. A run that starts from free atoms' orbitals, with high parallel spins, ends instead in a metal. That lies 24 meV per atom above the lowest state that a search of the orbitals finds, with both on a starting guess that a learned potential had relaxed and DFT hadn't.", "The crystal has moments on Ru, which has no U, and in our tests on such compounds the gap in r²SCAN+U was typically a third of HSE06's.", "The ground state leaves out spin–orbit coupling, which is strong on Ru, and can change or remove the moments, and with them the order and any gap."]}}